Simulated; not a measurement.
{"formula": "Zn2Mo3O8", "space_group": "P6_3mc", "property": "the gap's shift by zero-point motion and by warming, and its slope", "method": {"name": "the gap with temperature, starting from the crystal as relaxed in r²SCAN+U (U = 2.7 eV on Mo)", "program": "VASP 6.6.1; our DFT code; the learned potential PET-OMAD; the learned potential PET-MAD", "settings": {"functional": "r2SCAN"}, "run_in": "r²SCAN", "by_quantity": ["band gap: r²SCAN+U's gap plus its shift to 300 K, by r²SCAN's harmonic phonons, and in part a learned potential's expansion of a structure that it relaxed and DFT didn't", "slope of the gap with temperature, zero-point shift of the gap: r²SCAN's harmonic phonons, and in part a learned potential's expansion of a structure that it relaxed and DFT didn't"], "in_general": "Second-order perturbation theory (Allen, Heine and Cardona, non-adiabatic) shifts the ground state's band edges by PBEsol's or r²SCAN's harmonic phonons, corrected for long polar waves. Thermal expansion comes from a learned potential, which relaxes the crystal itself, and its effect from the ground state's method. Anharmonicity, spin–orbit coupling and excitons are omitted. PBE's zero-point shifts mostly lie within 25% of measured ones (Miglio and others, 2020), and slopes are usually too gentle. A run that names no functional takes r²SCAN where the tool allows that for the crystal, and otherwise PBEsol. In our tests on 15 crystals, r²SCAN's zero-point shifts were 40% over measured ones at the median. PBEsol's shifts are ABINIT's or Quantum ESPRESSO 7.5's, with our own pseudopotentials. r²SCAN's are VASP's, from displaced supercells. Our scripts join the sums and work out α, the expansion, supercells' force constants and, outside ABINIT, the longest waves."}, "caution": "Some of these results are doubtful; see the notes after them.", "values": {"zero-point_shift_of_the_gap_with_r²SCAN's_phonons_in_meV": -630, "shift_of_the_gap_at_300_K_from_the_static_crystal's_with_r²SCAN's_phonons_in_meV": -738, "change_of_the_gap_with_temperature_near_300_K_with_r²SCAN's_phonons_in_meV/K": -0.711, "change_of_the_gap_with_temperature_near_300_K_at_a_fixed_lattice_with_r²SCAN's_phonons_in_meV/K": -0.712, "zero-point_shift_of_the_gap_at_a_fixed_lattice_with_r²SCAN's_phonons_in_meV": -629, "shift_of_the_gap_at_300_K_at_a_fixed_lattice_with_r²SCAN's_phonons_in_meV": -737, "band_gap_at_300_K_with_r²SCAN's_phonons_in_eV": 1.67, "Fröhlich_coupling_α_of_the_more_strongly_coupled_carrier_with_r²SCAN's_phonons": null}, "structure": {"cell": {"a": 5.773, "c": 9.91}, "sites": [["Zn", "2b", "1/3", "2/3", 0], ["Zn", "2b", "1/3", "2/3", 0.4318], ["Mo", "6c", 0.1454, 0.8546, 0.6982], ["O", "2a", 0, 0, 0.0554], ["O", "2b", "1/3", "2/3", 0.8039], ["O", "6c", 0.1669, 0.8331, 0.3146], ["O", "6c", 0.4882, 0.5118, 0.5831]], "relaxed_in": "r²SCAN+U (U = 2.7 eV on Mo)", "starting_structure": "a measured one from the Crystallography Open Database"}, "notes_on_the_results": {"notes": ["The gap with temperature, by the non-adiabatic theory of Allen, Heine and Cardona in VASP, with r²SCAN's electrons and harmonic phonons in the ground state's own cell. Between the ground state's band edges this calculation has a gap of 1.91 eV.", "At a fixed lattice, zero-point motion moves the valence edge (at a point near k = (0.45, 0.09, 0)) by +334 meV and the conduction edge (at M) by −296, and so the gap by −629. At 300 K these are +417, −321 and −737 meV.", "For comparison, the long-range field of polar phonons alone would bind a hole by 351 meV (α = 5.4, with ⟨√m⟩² = 19 electron masses), and an electron by an amount that can't be said, since its band is flat or falls in some direction. That is Fröhlich's αħω, with ε∞ = 6.2, ε₀ = 13.4 and a mean polar phonon of 64 meV. The Born charges and ε∞ are by perturbation theory in our DFT code, with r²SCAN.", "The phonons' mean energy is 48 meV. The atoms' root mean square displacements along one axis at 0 and 300 K are, in pm: O 5.1 and 7.0; Zn 4.0 and 7.2; Mo 3.0 and 5.4.", "The thermal expansion is by the quasi-harmonic approximation to first order, in the learned potential PET-OMAD, on a structure that the potential relaxed and DFT didn't. Put on the ground state's own cell, it changes the volume by +0.73% at 0 K and +1.05% at 300 K, by which temperature it has changed a by +0.34% and c by +0.37%. In r²SCAN+U that moves the gap by −1 and 0 meV, with a slope of +0.001 meV/K near 300 K. A second learned potential, PET-MAD, gives its own expansion, likewise of a structure that it relaxed, by which the gap in r²SCAN+U moves by +1 and +2 meV, with a slope of +0.003 meV/K. Such potentials' expansions are typically 10 to 20% off measurement, and they often err on which axis expands more.", "In all, the gap lies −630 meV from the static crystal's at 0 K, and −738 meV at 300 K. Near 300 K it changes by −0.711 meV/K: −0.712 by vibrations and +0.001 by expansion. With r²SCAN+U's static gap of 2.40 eV, that leaves 1.67 eV at 300 K.", "The phonons were calculated in one supercell, of 78 atoms and with one wave vector for its electrons, and interpolated to a mesh of 14×14×8, with a correction for longer polar waves. Halving that mesh moves the shifts at 0 and 300 K by 2 and 1 meV, and the slope by 0.00 meV/K. Another valley lies close to the conduction edge, and may shift differently. With no α for the conduction edge, nothing here shows whether an electron would trap itself, which this theory leaves out. This calculation leaves out the ground state's Hubbard correction, without which the levels can come in another order, so a state that is shifted may not be the ground state's edge. The sum's broadening, of 20 meV, makes the polar phonons' part of the slope a tenth or two too steep. The interpolation has the atoms' dipoles but not their quadrupoles, which overstates the piezoelectric coupling to sound, and can steepen the gap's fall by a few hundredths of a meV/K. The conduction edge's shift was taken 0.09 Å⁻¹ from it, at the nearest point that the sums' meshes hold, which makes it less sure."], "on_the_method": {"caveats": ["A second learned potential, PET-MAD, gives its own expansion, likewise of a structure that it relaxed, by which the gap in r²SCAN+U moves by +1 and +2 meV, with a slope of +0.003 meV/K. Such potentials' expansions are typically 10 to 20% off measurement, and they often err on which axis expands more."]}}, "run_times": {"this_calculation": ["Our DFT code, r²SCAN single point (26 atoms, 75 k-points): 19 s on 4 vCPUs (Intel Xeon).", "Our DFT code, r²SCAN DFPT permittivity and Born charges with their ground state (26 atoms, 75 k-points, further k-points of its own for the field's response): 26 s on 16 vCPUs (Intel Xeon).", "The learned potential PET-OMAD, relaxation, and quasi-harmonic phonons in supercells (26-atom unit cell): 8.9 min on 4 vCPUs (AMD EPYC).", "Our DFT code, r²SCAN+U single point, 7 runs (26 atoms, 196 k-points): 27 to 48 s each on 4 vCPUs, summing to 4.6 min.", "Our DFT code, r²SCAN+U single point with band energies, 7 runs (26 atoms, 196 k-points): from 12 s (bands at 36 k-points) to 23 s (bands at 37 k-points) on 16 vCPUs, summing to 2.1 min.", "Our DFT code, r²SCAN+U single point with band energies, 4 runs (26 atoms, 196 k-points): from 22 s to 24 s (both of those: bands at 3 k-points) on 4 vCPUs (AMD EPYC), summing to 92 s.", "The learned potential PET-MAD, relaxation, and quasi-harmonic phonons in supercells (26-atom unit cell): 8.5 min on 4 vCPUs (AMD EPYC)."]}}